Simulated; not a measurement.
{"formula": "LaPuCl6", "space_group": "P-6", "property": "relaxed structure and formation energy", "method": {"name": "r²SCAN+U (U = 1 eV on Pu)", "program": "dft", "known_error": "On 18 oxides and halides of Np and Pu in our tests, each left out of the fit of its elements' energies, it missed measured formation enthalpies by 0.04 eV per atom on average, but, partly against estimated enthalpies, it put some halides 0.05 to 0.27 too low."}, "notes": ["A learned potential took the relaxation's first steps, and DFT finished it. No distortion of lower symmetry was looked for, except any that an order of spins or orbitals brings, so the crystal may be unstable against one.", "The values with spin–orbit coupling rest on a further run, with no atom moved and the spins started along c. All the others leave it out.", "The hull is built from a list of measured and predicted phases of these elements, in the same method. Most of those were relaxed by a learned potential and then loosely by DFT, which in a few left the potential's cell as it was.", "The energies of the metals with a U, and of O₂, F₂ and Cl₂, each have a shift that is fitted to measured formation enthalpies.", "The density takes Pu's mass number as 244.", "A label such as Cl1 counts that element's sites, in the structure's order.", "The formation energy is relative to double hcp La, Pu's fitted energy and Cl₂'s fitted energy.", "Our list of phases has no other structure of this formula, so none was compared.", "The moments on plutonium are the spins alone, without the orbital moment, which opposes the spin and is usually as large or larger. The real moments on plutonium, and their order, may be quite different, or they may vanish. With five 5f electrons plutonium's real moment is about 1 μB at most, and with six it is zero, so a larger spin here doesn't mean a larger real moment.", "Plutonium has no stable isotope, so this crystal is radioactive.", "The formation energy isn't corrected for spin–orbit coupling.", "In our tests on NpO₂ and PuO₂, the gap in r²SCAN+U was 0.9 to 1.4 eV too narrow (against the measured gaps in McCleskey et al., J. Appl. Phys. 113, 013515, 2013).", "With spin–orbit coupling a gap in r²SCAN+U is usually too narrow, so it needn't be nearer the real one than the gap without.", "r²SCAN+U can choose the wrong magnetic order, or give one to a crystal that really has none."], "caution": "Some of these results are doubtful; see the notes after them.", "structure": {"cell": {"a": 7.486, "c": 4.337}, "sites": [["La", "1a", 0, 0, 0], ["Pu", "1d", "1/3", "2/3", 0.5], ["Cl", "3j", 0.0587, 0.4231, 0], ["Cl", "3k", 0.2795, 0.2517, 0.5]], "relaxed_in": "r²SCAN+U (U = 1 eV on Pu)", "before_relaxation": {"source": "a calculated one from the Open Quantum Materials Database", "space_group": "P-6", "cell": {"a": 7.451, "c": 4.298}, "sites": [["La", "1a", 0, 0, 0], ["Pu", "1d", "1/3", "2/3", 0.5], ["Cl", "3j", 0.0586, 0.4238, 0], ["Cl", "3k", 0.281, 0.2524, 0.5]]}}, "values": {"formation_energy_eV_per_atom": -2.617, "energy_above_hull_meV_per_atom": 2, "band_gap_eV": 1.66, "gap_is_direct": false, "least_direct_gap_eV": 1.79, "density_g_per_cm3": 4.7, "volume_Å3_per_atom": 26.31, "magnetic_order": "ferromagnetic", "kind_of_order_is_decided_in_this_method": false, "net_moment_μB_per_formula_unit": 5.0, "band_gap_with_spin_orbit_eV": 1.55, "dimensions_of_bonding": 3, "is_polar": false, "nearest_neighbours_Å": {"Pu–Cl": 2.92, "La–Cl": 2.95}, "neighbours": {"La": "9 Cl (6 at 2.95 and 3 at 2.97 Å) [LaCl₉ tricapped trigonal prism]", "Pu": "9 Cl (6 at 2.92 and 3 at 2.93 Å) [PuCl₉ tricapped trigonal prism]", "Cl1": "2 Pu at 2.92 Å and 1 La at 2.97 Å", "Cl2": "1 Pu at 2.93 Å and 2 La at 2.95 Å"}, "lowest_mixture_of_other_formulas": [{"formula": "LaCl3", "space_group": "P6_3/m", "share_of_atoms": 0.5, "formation_energy_eV_per_atom": -2.776, "structure_is_from": "the Materials Project"}, {"formula": "PuCl3", "space_group": "P6_3/m", "share_of_atoms": 0.5, "formation_energy_eV_per_atom": -2.461, "structure_is_from": "the Materials Project"}], "energy_above_that_mixture_meV_per_atom": 2}, "notes_on_the_results": {"notes": ["Through its 9 Cl, La shares faces with 2 La, and edges with 6 Pu. Through its 9 Cl, Pu shares faces with 2 Pu, and edges with 6 La.", "The magnetic order is undecided, since the lowest states are too close to rank with confidence.", "An order of the f orbitals strains the crystal by up to 0.3% and shifts atoms by up to 0.02 Å, which is averaged out in the structure that is given. Before that averaging, Pu has 9 Cl at 2.90 to 2.94 Å.", "Occupations of the f shells' natural orbitals, out of 1 for each spin, with U = 1 eV on Pu: Pu, majority 0.99 × 5, 0.05 × 2 and minority 0.03 × 2, 0.02 × 3, 0.01 × 2. These 5f orbitals are found without spin–orbit coupling, which would mix them, so the real states are combinations of them.", "The electrons with a U may settle in several states, and this is the lowest that a search found in this cell. The orbitals with a U have less symmetry than the starting structure, and the atoms were free to follow.", "The band gap is indirect, from M to L. Both edges of the gap belong to the majority spin. The least direct gap within one spin lies at a point near k = (0.5, 0, 0.3). Here k is in the reciprocal axes of the conventional cell."]}, "run_times": {"relaxation_and_ground_state": ["The learned potential PET-OMat, first guess at the structure, which DFT may not use (8 atoms): 7 s on 4 vCPUs (AMD EPYC).", "r²SCAN+U single point, 21 runs (spin-polarised): from 15 s (8 atoms, 24 k-points, light settings) to 2.2 min (8 atoms, 54 k-points) on 4 vCPUs (Intel Xeon), summing to 19 min.", "r²SCAN+U single point, 3 runs (spin-polarised): from 47 s (32 atoms, 16 k-points, light settings) to 2.0 min (32 atoms, 63 k-points) on 16 vCPUs (Intel Xeon), summing to 4.4 min.", "r²SCAN+U search for the lowest filling of the orbitals, 3 runs (8 atoms, spin-polarised, light settings): from 12 s (12 k-points) to 3.5 min (16 k-points) on 4 vCPUs (Intel Xeon), summing to 4.9 min.", "r²SCAN+U relaxation (8 atoms, 54 k-points, spin-polarised, 6 steps): 4.4 min on 4 vCPUs (Intel Xeon).", "r²SCAN+U relaxation, 4 runs (8 atoms, spin-polarised): from 70 s (48 k-points, 5 steps) to 2.5 min (252 k-points, 2 steps) on 16 vCPUs (Intel Xeon), summing to 7.5 min.", "r²SCAN+U single point with band energies, 2 runs (8 atoms, 252 k-points, spin-polarised): 65 s (bands at 103 k-points) and 88 s (bands at 46 k-points) on 16 vCPUs (Intel Xeon).", "r²SCAN+U single point with band energies (8 atoms, 32 k-points, bands at 16 k-points, spin-polarised): 56 s on 4 vCPUs (Intel Xeon).", "r²SCAN+U+SOC single point with band energies, 2 runs (8 atoms, 32 k-points): 97 s (bands at 16 k-points) and 6.9 min (with a search for the band edges over many further k-points) on 16 vCPUs (Intel Xeon).", "Together these used 8.1 vCPU-hours."]}}